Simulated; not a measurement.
{"formula": "Cu3NbTe2Se2", "space_group": "Cmm2", "property": "relaxed structure and formation energy", "method": {"name": "r²SCAN+rVV10", "program": "dft", "known_error": "On compounds with a large volume per atom in our tests, it missed measured formation enthalpies by 0.06 eV per atom and volumes by 1.7% on average. Its competing phases and elements may have used any of our builds. Put on one zero, their energies agreed within 0.13 meV per atom in nine of ten, but about one magnetic run in fifty ended in another state."}, "notes": ["A learned potential took the relaxation's first steps, and DFT finished it. No distortion of lower symmetry was looked for, except any that an order of spins or orbitals brings, so the crystal may be unstable against one.", "The values with spin–orbit coupling rest on a further run, with no atom moved. All the others leave it out.", "The hull is built from a list of measured and predicted phases of these elements, in the same method. Most of those were relaxed by a learned potential and then loosely by DFT, which in a few left the potential's cell as it was.", "In our tests the cohesive energies of 22 transition metals missed by 0.4 eV per atom on average, and a compound carries its elements' errors in proportion.", "A label such as Cu1 counts that element's sites, in the structure's order.", "The formation energy is relative to fcc Cu, bcc Nb, trigonal Te and trigonal Se.", "Our list of phases has no other structure of this formula, so none was compared.", "The relaxed crystal is itself among the listed phases, one from the Materials Project.", "r²SCAN+rVV10 puts Cu's and Ag's filled d levels too high, so such a compound's gap is typically 0.6 to 1.1 eV too narrow, and can close."], "structure": {"cell": {"a": 8.076, "b": 8.251, "c": 5.742}, "sites": [["Cu", "2a", 0, 0, 0], ["Cu", "4c", 0.25, 0.25, 0.4865], ["Nb", "2a", 0, 0, 0.4936], ["Te", "4d", 0.2685, 0, 0.7588], ["Se", "4e", 0, 0.2421, 0.2472]], "relaxed_in": "r²SCAN+rVV10", "before_relaxation": {"source": "a calculated one from the Materials Project", "space_group": "Cmm2", "cell": {"a": 8.205, "b": 8.363, "c": 5.839}, "sites": [["Cu", "2a", 0, 0, 0], ["Cu", "4c", 0.25, 0.25, 0.4815], ["Nb", "2a", 0, 0, 0.4915], ["Te", "4d", 0.2656, 0, 0.7543], ["Se", "4e", 0, 0.2413, 0.2471]]}}, "values": {"formation_energy_eV_per_atom": -0.451, "energy_above_hull_meV_per_atom": 2, "cohesive_energy_eV_per_atom": 4.15, "band_gap_eV": 1.11, "gap_is_direct": false, "least_direct_gap_eV": 1.54, "density_g_per_cm3": 6.05, "volume_Å3_per_atom": 23.91, "magnetic_order": "none", "formation_energy_with_spin_orbit_eV_per_atom": -0.447, "band_gap_with_spin_orbit_eV": 1.06, "least_direct_gap_with_spin_orbit_eV": 1.54, "dimensions_of_bonding": 3, "is_polar": true, "nearest_neighbours_Å": {"Cu–Se": 2.44, "Nb–Se": 2.45, "Cu–Te": 2.57}, "neighbours": {"Cu1": "2 Se at 2.45 Å, 2 Te at 2.57 Å and 2 Nb at 2.83 and 2.91 Å [CuSe₂Te₂ tetrahedron, angles 108 to 115°]", "Cu2": "2 Se at 2.44 Å, 2 Te at 2.59 Å and 2 Nb at 2.89 Å [CuSe₂Te₂ tetrahedron]", "Nb": "2 Se at 2.45 Å, 2 Te at 2.65 Å and 6 Cu (1 at 2.83, 4 at 2.89 and 1 at 2.91 Å) [NbSe₂Te₂ tetrahedron]", "Te": "3 Cu (1 at 2.57 and 2 at 2.59 Å) and 1 Nb at 2.65 Å", "Se": "3 Cu (2 at 2.44 and 1 at 2.45 Å) and 1 Nb at 2.45 Å"}, "lowest_mixture_of_other_formulas": [{"formula": "Cu3NbTeSe3", "space_group": "R3m", "share_of_atoms": 0.667, "formation_energy_eV_per_atom": -0.515, "structure_is_from": "OQMD"}, {"formula": "Cu3NbTe4", "space_group": "P-43m", "share_of_atoms": 0.333, "formation_energy_eV_per_atom": -0.328, "structure_is_from": "the Materials Project"}], "energy_above_that_mixture_meV_per_atom": 2}, "notes_on_the_results": {"notes": ["Through its 2 Te and 2 Se, each Cu shares edges with 2 Nb, and corners with 8 Cu (Cu–Se/Te–Cu 105 to 111°). Through its 2 Te and 2 Se, Nb shares edges with 6 Cu.", "No moments survive from a start with parallel spins.", "The band gap is indirect, from the zone-boundary point k = (0, 1, 0.5) to the zone-boundary point k = (0, 0, 0.5). The least direct gap lies at the zone-boundary point k = (0, 0, 0.5). Here k is in the reciprocal axes of the conventional cell."]}, "run_times": {"relaxation_and_ground_state": ["r²SCAN+rVV10 single point, 3 runs (8 atoms): from 7 s (32 k-points) to 21 s (200 k-points) on 4 vCPUs (AMD EPYC), summing to 46 s.", "r²SCAN+rVV10 relaxation (8 atoms, 48 k-points, 6 steps): 20 s on 4 vCPUs (AMD EPYC).", "r²SCAN+rVV10 single point with band energies, 2 runs (8 atoms, 48 k-points): 15 s (bands at 17 k-points) and 27 s (bands at 77 k-points) on 4 vCPUs (AMD EPYC).", "r²SCAN+rVV10+SOC single point with band energies (8 atoms, 32 k-points, bands at 11 k-points): 11 s on 16 vCPUs (AMD EPYC).", "Together these used 10 vCPU-minutes."]}}